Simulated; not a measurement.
{"formula": "La3Rh3Ga", "space_group": "Cmcm", "property": "Bader charges", "method": {"name": "r²SCAN, with Bader's analysis of the density", "program": "our DFT code", "known_error": "In our tests on over 100 crystals, our DFT code's and VASP's mean charges of an element differed by 0.01 e in the median, and by about 0.3 e at most, in perchlorates, where our DFT code's match a calculation with all the electrons."}, "notes": ["Sites are numbered by element in the order of the structure's list, and are given only where an element's atoms differ by 0.05 e or more.", "A Bader charge is not an oxidation state: in a salt it's usually smaller, and in an alloy it also counts how the atoms share the space.", "Our own script averages the atoms' charges, and gives any maximum of the density on a bond between two like atoms of a non-metal or metalloid to those atoms.", "Electrons between the atoms, as in an electride, count as an atom's unless the density has a maximum there."], "structure": {"cell": {"a": 4.154, "b": 11.058, "c": 13.818}, "sites": [["La", "4c", 0, 0.0277, 0.25], ["La", "8f", 0, 0.2974, 0.1069], ["Rh", "4c", 0, 0.7509, 0.25], ["Rh", "8f", 0, 0.4209, 0.5857], ["Ga", "4a", 0, 0, 0]], "relaxed_in": "r²SCAN", "starting_structure": "a calculated one from the Alexandria database"}, "values": {"mean_charges_e": {"La": 1.3, "Rh": -1.29, "Ga": -0.03}, "charges_of_unlike_sites_e": {"Rh1": -1.48, "Rh2": -1.19}, "mean_basin_volumes_Å3": {"La": 22.6, "Rh": 24.2, "Ga": 18.3}}, "ground_state": {"method": "r²SCAN", "program": "our DFT code", "energy_above_hull_meV_per_atom": 39, "magnetic_order": "none"}, "run_times": {"this_property": ["Our DFT code, r²SCAN single point with Bader charges (14 atoms, 288 k-points): 21 s on 16 vCPUs (AMD EPYC)."]}}